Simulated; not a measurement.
{"formula": "BaZnF4", "space_group": "Pnma", "property": "relaxed structure and formation energy", "method": {"name": "r²SCAN", "program": "dft", "known_error": "On oxides and halides in our tests, it missed measured formation enthalpies by 0.07 eV per atom and volumes by 1% on average. Its competing phases and elements may have used any of our builds. Put on one zero, their energies agreed within 0.13 meV per atom in nine of ten, but about one magnetic run in fifty ended in another state."}, "notes": ["The hull is built from a list of measured and predicted phases of these elements, in the same method. Most of those were relaxed by a learned potential and then loosely by DFT, which in a few left the potential's cell as it was.", "A label such as F1 counts that element's sites, in the structure's order.", "The formation energy is relative to bcc Ba, hcp Zn and F₂ molecules.", "The gap of a halide in r²SCAN is typically 25 to 35% too narrow, by our tests."], "structure": {"cell": {"a": 5.763, "b": 4.24, "c": 14.493}, "sites": [["Ba", "4c", 0.2494, 0.25, 0.1029], ["Zn", "4c", 0.2823, 0.25, 0.8393], ["F", "4c", 0.0167, 0.25, 0.9267], ["F", "4c", 0.1054, 0.25, 0.7245], ["F", "4c", 0.2132, 0.25, 0.3306], ["F", "4c", 0.4928, 0.25, 0.9455]], "relaxed_in": "r²SCAN", "before_relaxation": {"source": "a calculated one from the Materials Project", "space_group": "Pmn2_1", "cell": {"a": 4.21, "b": 5.992, "c": 14.569}, "sites": [["Ba", "2a", 0, 0.114, 0], ["Ba", "2a", 0, 0.6332, 0.2449], ["Zn", "2a", 0, 0.3831, 0.5189], ["Zn", "2a", 0, 0.8709, 0.7247], ["F", "2a", 0, 0.1175, 0.4408], ["F", "2a", 0, 0.1218, 0.2038], ["F", "2a", 0, 0.122, 0.8144], ["F", "2a", 0, 0.1371, 0.6283], ["F", "2a", 0, 0.6001, 0.8001], ["F", "2a", 0, 0.6223, 0.0411], ["F", "2a", 0, 0.6382, 0.4304], ["F", "2a", 0, 0.6417, 0.614]]}}, "values": {"formation_energy_eV_per_atom": -3.403, "energy_above_hull_meV_per_atom": 8, "cohesive_energy_eV_per_atom": 4.57, "band_gap_eV": 5.34, "gap_is_direct": false, "least_direct_gap_eV": 5.41, "density_g_per_cm3": 5.23, "volume_Å3_per_atom": 14.76, "magnetic_order": "none", "dimensions_of_bonding": 3, "is_polar": false, "nearest_neighbours_Å": {"Zn–F": 1.95, "Ba–F": 2.65}, "neighbours": {"Ba": "11 F (9 at 2.65 to 2.88 and 2 at 3.24 to 3.31 Å) [2 more F at 3.86 Å]", "Zn": "6 F at 1.95 to 2.12 Å [ZnF₆ octahedron, angles 78 to 98°]", "F1": "1 Zn at 1.99 Å and 3 Ba (2 at 2.65 and 1 at 2.88 Å)", "F2": "2 Zn at 1.95 and 2.08 Å (148° apart) and 2 Ba at 2.88 Å", "F3": "2 Zn at 2.12 Å (173° apart) and 3 Ba (1 at 2.84, 1 at 3.24 and 1 at 3.31 Å)", "F4": "1 Zn at 1.96 Å and 3 Ba at 2.68 Å"}, "shortest_distances_of_other_pairs_Å": {"Ba–Zn": 3.53, "Zn–Zn": 3.87}, "lowest_mixture_of_other_formulas": [{"formula": "Ba6Zn7F26", "space_group": "C2/m", "share_of_atoms": 0.929, "formation_energy_eV_per_atom": -3.351, "structure_is_from": "the Materials Project"}, {"formula": "BaF2", "space_group": "Fm-3m", "share_of_atoms": 0.071, "formation_energy_eV_per_atom": -4.183, "structure_is_from": "the Materials Project"}], "energy_above_that_mixture_meV_per_atom": 8}, "measured": ["Measured on BaZnF4 (Cmc21): volume 14.79 Å³/atom (10 K, diffraction).", "Measured on BaZnF4 (Cmc21): volume 14.83 Å³/atom (150 K, diffraction).", "Measured on BaZnF4 (Cmc21): volume 14.87 Å³/atom (200 K, diffraction)."], "notes_on_the_results": {"notes": ["DFT reaches this structure both by itself and after a learned potential has taken the relaxation's first steps. No distortion of lower symmetry was looked for, except any that an order of spins or orbitals brings, so the crystal may be unstable against one.", "The crystal's relaxation began in space group Pmn2_1 with 24 atoms in the primitive cell, and ended within 0.03 Å of the higher symmetry of space group Pnma.", "Through its 11 F, Ba shares faces with 2 Ba and 2 Zn, edges with 6 Ba and 5 Zn, and corners with 2 Ba. Through its 6 F, Zn shares faces with 2 Ba, edges with 5 Ba, and corners with 4 Zn (Zn–F–Zn 148 to 173°).", "Another structure of this formula, a measured one (COD 2104455) in space group Cmc2_1, lies 6 meV per atom below the crystal. That structure has a formation energy of −3.408 eV per atom and 14.8 Å³ per atom, and is listed with 12 atoms in its primitive cell. On its own mesh of k-points, that structure's gap is 5.4 eV in r²SCAN.", "No moments survive from a start with parallel spins.", "The band gap is indirect, from a point near k = (0, 0.48, 0) to Γ. The least direct gap lies at Γ. Here k is in the reciprocal axes of the conventional cell."]}, "run_times": {"relaxation_and_ground_state": ["The learned potential PET-MAD, first guess at the structure, which DFT may not use (24 atoms): 27 s on 4 vCPUs (AMD EPYC).", "r²SCAN single point, 2 runs (24 atoms, 24 k-points, spin-polarised): 22 s each on 4 vCPUs (AMD EPYC).", "r²SCAN relaxation, 2 runs (24 atoms): 16 s (112 k-points, 2 steps) and 26 s (24 k-points, 11 steps) on 16 vCPUs (AMD EPYC).", "r²SCAN relaxation (24 atoms, 18 k-points, 9 steps): 28 s on 4 vCPUs (AMD EPYC).", "r²SCAN single point with band energies (24 atoms, 24 k-points, bands at 58 k-points): 14 s on 16 vCPUs (AMD EPYC).", "r²SCAN single point with band energies (24 atoms, 24 k-points, bands at 16 k-points): 16 s on 4 vCPUs (AMD EPYC).", "Together these used 23 vCPU-minutes."]}}